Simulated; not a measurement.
{"formula": "Al2SbAs", "space_group": "I-42d", "property": "point defect", "of": {"defect": "Sb vacancy"}, "method": {"name": "HSE06 supercell at one k-point, with the atoms held where r²SCAN+rVV10 left them after a search in PBEsol, and corrected for its size", "program": "VASP 6.6.1, with our DFT code for the band gap and the permittivities, and pydefect 0.10.1 for the correction", "known_error": "Seven anion vacancies' levels were 0.5 eV from measured ones on average."}, "notes": ["Charges from +3 to −3 were calculated, in a supercell of 48 atoms whose images lie 11.1 Å apart. There, at one mean-value k-point, away from Γ, VASP relaxed 20 defect structures with PBEsol, and then, with r²SCAN+rVV10, the best at each charge that the defect held. A relaxation stops, often at its first step in the second functional, once it is predicted to gain under 4 meV more in the first or 8 meV in the second, and that gain is counted. One that runs out of steps may have up to 50 meV left. The size correction (after Kumagai and Oba) uses a static permittivity of 11.0 to 11.1 by axis.", "The remaining notes are on the crystal's structure and ground state.", "The gap in r²SCAN+rVV10 is typically 20 to 30% too narrow, by our tests.", "With spin–orbit coupling a gap in r²SCAN+rVV10 is usually too narrow, so it needn't be nearer the real one than the gap without."], "caution": "Some of these results are doubtful; see the notes after them.", "structure": {"cell": {"a": 5.914, "c": 11.784}, "sites": [["Al", "8d", 0.2763, 0.25, 0.125], ["Sb", "4a", 0, 0, 0], ["As", "4b", 0, 0, 0.5]], "relaxed_in": "r²SCAN+rVV10", "starting_structure": "a calculated one from the Alexandria database"}, "values": {"host_band_gap_eV": 1.83, "stable_charges": [3, 1, -1], "further_charges_may_be_stable": true, "transition_levels": [{"charges": "+3/+1", "above_valence_band_eV": 0.24, "below_conduction_band_eV": 1.59}, {"charges": "+1/-1", "above_valence_band_eV": 1.04, "below_conduction_band_eV": 0.79}]}, "ground_state": {"method": "r²SCAN+rVV10", "program": "our DFT code", "energy_above_hull_meV_per_atom": 18, "magnetic_order": "none"}, "notes_on_the_results": {"notes": ["VASP then ran HSE06 on seven of the defect's structures and on the perfect cell, with the atoms held. Those are the states that were stable in r²SCAN or might become so, and the hybrid hasn't tested any other charge. The valence-band top is the perfect cell's highest level, moved by r²SCAN's step from its k-point to the true top, and the gap of 1.8 eV is HSE06's by our DFT code. These values leave out spin–orbit coupling, which narrows the ground state's gap by 0.14 eV.", "As the Fermi level rises through the gap, the defect's charge goes from +3 to +1, then −1. (+3/+1) lies 0.24 eV above the valence-band top and 1.59 eV below the conduction-band bottom. It takes more than one electron at once (negative U), and there the charge +2 lies 0.10 eV higher. (+1/−1) lies 1.04 eV above the valence-band top and 0.79 eV below the conduction-band bottom. It takes more than one electron at once (negative U), and there the charge 0 lies 0.13 eV higher.", "Counting from the valence-band top, the study from r²SCAN+rVV10's energies, in the same gap, has (+3/+1) at 0.08 eV; (+1/−1) at 0.94 eV; (−1/−2) at 1.72 eV.", "At a charge of +3, its 4 nearest Al (at first 2.65 Å away) move about 0.5 Å outwards. At a charge of +1, its 4 nearest Al (at first 2.65 Å away) move by up to 0.4 Å outwards and 0.6 Å inwards. At a charge of −1, its 4 nearest Al (at first 2.65 Å away) move about 0.45 Å inwards.", "That near the valence-band top, and at so high a charge, (+3/+1) may not lie in the gap at all, given the error of the correction for the cell's size.", "The study in r²SCAN has these doubts, which the hybrid hasn't tested. With the Fermi level at the conduction-band bottom, As on Sb's site and a distant vacancy of As together cost 0.6 eV less, so there this vacancy may turn into such a pair."]}, "run_times": {"this_property": ["Our DFT code, r²SCAN single point, 2 runs (8 atoms): 6 s (75 k-points) and 6 s (200 k-points) on 4 vCPUs.", "Our DFT code, r²SCAN single point with band energies, 3 runs (8 atoms): from 7 s (75 k-points, bands at 49 k-points) to 8 s (5×5×5 k-mesh, bands at 4 k-points) on 4 vCPUs, summing to 22 s.", "Our DFT code, HSE06 single point with band energies (8 atoms, 75 k-points, bands at 2 k-points): 37 s on 16 vCPUs (AMD EPYC).", "Our DFT code, r²SCAN DFPT Γ-point phonons, permittivity and Born charges with their ground state (8 atoms, 75 k-points, 7×7×7 k-mesh for the density and further k-points of its own for the field's response): 34 s on 16 vCPUs (AMD EPYC).", "pydefect, finite-size charge corrections, 29 runs: 2 to 4 s each on 4 vCPUs, summing to 76 s.", "Its runs, timed or not, include those on the perfect crystal, and the semilocal search for the defect's structures."]}}